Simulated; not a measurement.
{"formula": "Ba6S2I3Br", "space_group": "C2/m", "property": "Bader charges", "method": {"name": "r²SCAN+rVV10, with Bader's analysis of the density", "program": "our DFT code", "known_error": "In our tests on over 100 crystals, our DFT code's and VASP's mean charges of an element differed by 0.01 e in the median, and by about 0.3 e at most, in perchlorates, where our DFT code's match a calculation with all the electrons."}, "notes": ["A Bader charge is not an oxidation state: in a salt it's usually smaller, and in an alloy it also counts how the atoms share the space.", "Our own script averages the atoms' charges, and gives any maximum of the density on a bond between two like atoms of a non-metal or metalloid to those atoms.", "Electrons between the atoms, as in an electride, count as an atom's unless the density has a maximum there.", "The values leave out spin–orbit coupling."], "structure": {"cell": {"a": 8.012, "b": 13.921, "c": 8.414, "beta": 108.68}, "sites": [["Ba", "4i", 0.2221, 0, 0.2085], ["Ba", "8j", 0.2452, 0.3266, 0.2136], ["S", "4g", 0, 0.1676, 0], ["I", "2c", 0, 0, 0.5], ["I", "4h", 0, 0.3391, 0.5], ["Br", "2b", 0, 0.5, 0]], "relaxed_in": "r²SCAN+rVV10", "starting_structure": "a calculated one from the Alexandria database"}, "values": {"mean_charges_e": {"Ba": 1.2, "S": -1.65, "I": -0.96, "Br": -1.03}, "mean_basin_volumes_Å3": {"Ba": 30.5, "S": 36.5, "I": 50.1, "Br": 37.7}}, "ground_state": {"method": "r²SCAN+rVV10", "program": "our DFT code", "energy_above_hull_meV_per_atom": 25, "magnetic_order": "none"}, "run_times": {"this_property": ["Our DFT code, r²SCAN+rVV10 single point with Bader charges (12 atoms, 192 k-points): 45 s on 16 vCPUs (AMD EPYC)."]}}